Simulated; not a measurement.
{"film": "amorphous InGaZnO₄ of low density (4.75 g/cm³)", "defect": "one added H", "method": "Plane-wave PAW DFT in VASP 6.6.1, with the potentials In_d, Ga_d_GW, Zn, O and H, at 450 eV, in a periodic amorphous cell of about 72 metal atoms, made self-consistent at the one k-point (¼, ¼, ¼). Each run begins with a rough one in PBEsol, which in a charged cell gives a BRMIX warning, as it starts from neutral atoms. Every run is a single point at a structure that r²SCAN relaxed in our DFT code, in a cell that a learned potential had quenched. A defect's structure is a minimum from a search about one site. It needn't be the lowest there, nor its charge the stable one. The cell has one defect for about 100 O, and a uniform background cancels any charge. Its O are matched to the perfect film's by the least movement, which also names any vacant site, and a distance from the defect is from the nearest of that site and its H. The O K edge is the absorption of X-rays by one O's 1s electron, in the dipole approximation, as the mean of three polarisations. The cell is made self-consistent, without spin, with a whole 1s electron or half of one taken from that O and from the cell, in the meta-GGA r²SCAN or LAK. With that density held, the empty levels are found at four special k-points. A line's energy is its level, plus the cost in total energy of the whole hole in the same functional, plus one constant for each method, which puts crystalline ZnO's highest peak at 537.6 eV, the median of seven published spectra, which span 1.1 eV. Lines are Gaussians, 1 eV wide at half height, and there are no vibrations or excitations of a second electron. Everything is for 528 to 548 eV. The edge is where the cross-section first reaches 0.25 Mb, the mean energy is weighted by it, and a peak is a maximum that stands out by 3% of the highest. An initial-state shift is the depth of r²SCAN's 1s level with no hole, less the mean in the perfect cell. For that, the levels of the half of the atoms that lie furthest from the defect are aligned with the perfect cell's. The O is the hydroxyl's, or at a vacancy the one within 4 Å whose level the vacancy changes most, up or down. It's compared with the O at the same site of the perfect film. A film's spectrum would be the mean over all its O. The initial-state shifts aren't corrected for the charged defect's periodic images or background. In, Ga and Zn count as bonded to O within 2.65, 2.35 and 2.5 Å, and to H within 2.45, 2.2 and 2.25, and H to O within 1.3.", "film's_making": "The film is modelled by 8 cubic, periodic and stoichiometric cells of 168 atoms, with no surface and no hydrogen of their own. A learned potential cooled each from a melt, at 10 K/ps from 1,900 to 700 K, in a swollen box that it then released, which left it less dense, with wider voids. r²SCAN relaxed the cells to zero pressure, though a cube keeps a shear stress of about 1 GPa, and aged them: it put a vacancy (neutral, and +2) or a proton at each O, or a hydride beside each metal atom, relaxed, undid that and relaxed again, and kept any form that was over 0.04 eV lower with no O–O or metal–metal bond. A wider search can still find lower ones. A sputtered or ALD film isn't made so, and its structure may differ.", "known_errors": "At three sites in r²SCAN with a whole hole, a 3×3×3 mesh in place of the four k-points changed the cross-section by 1% on average, and moved the edge and peaks by at most 0.1 eV, though a faint peak can come or go. No larger cell was tried, and no second code has repeated a spectrum.", "lab_check": "Six measured peaks of crystalline β-Ga₂O₃, In₂O₃ and Mg(OH)₂ were compared with our nearest ones. On the scale that we had fixed beforehand, from the highest peaks of ZnO and MgO, r²SCAN's with a whole hole were 1.0 eV off on average, or 30% of the peaks' spacing, which misses our bar of 15%. That matched different peaks of MgO, so after seeing the spectra we set the scale here on ZnO alone. On it the miss is 0.5 eV (15%) with a whole hole in either functional, which is no fresh test. Half a hole does as well on the oxides, but gives no separate first peak in the hydroxide. The heights weren't checked, and we found no measured spectrum of a film like these or of a defect.", "series": "O K edges: added H atoms in amorphous InGaZnO₄ of low density (4.75 g/cm³)", "cell": {"name": "cell 8, site 99", "atoms_with_no_defect": "In24 Ga24 Zn24 O96", "side_Å": 13.98, "film's_density_g/cm³": 4.75}, "charge": "+1", "hydrogen_is": "a hydroxyl", "atoms_within_4_Å_of_the_defect_or_described_below,_by_their_numbers_in_this_cell,_xyz_in_Å": "H 168: 0.00 0.00 0.00; O 99: -0.12 0.64 -0.74; O 128: -0.02 -0.62 1.69; O 126: -0.79 -2.13 -0.41; Zn 61: -1.81 -1.23 0.95; Ga 42: -1.82 1.62 -0.66; Ga 38: 0.23 1.05 2.41; O 161: -2.53 0.81 0.81; In 16: 0.97 2.54 -0.71; O 84: 0.48 2.51 1.35; In 6: 1.31 -0.01 -2.66; O 145: 2.12 -1.57 -1.54; In 14: 1.15 -3.09 -0.43; Ga 47: -1.39 -2.24 -2.12; O 133: 0.42 1.91 -2.86; Ga 29: 0.45 -2.08 2.74; O 132: -0.65 -0.92 -3.28; O 166: 2.85 1.17 -1.65; O 78: -1.04 3.33 -0.81; O 167: -2.78 1.18 -2.18; O 121: 1.35 -3.18 1.64; O 130: -1.32 0.99 3.47; Zn 50: -1.24 0.93 -3.57; In 5: 3.82 -0.55 -0.79; O 117: 3.73 -0.63 1.22", "about_this_form": ["The film doesn't go back once this defect is undone, so its changes include a lasting rearrangement."], "O": "atom 99", "is": "a hydroxyl's O", "neighbours_(and_how_many_O_each_metal_has)": "Ga at 1.96 Å (4 O), In at 2.20 Å (6 O), In at 2.49 Å (6 O); H at 0.982 Å", "from_the_defect_Å": 0.98, "in_the_perfect_film": "Ga at 1.86 Å (4 O), In at 2.09 Å (5 O), In at 2.21 Å (6 O)", "moved_from_there_Å": 0.69, "initial-state_shift_in_r²SCAN_eV": 1.13, "of_which_the_change_from_the_perfect_film_eV": 1.37, "absorption_in_the_perfect_film": {"cross-section_in_Mb_at_every_0.5_eV_from_528_eV": {"r²SCAN, whole hole": "0.00 0.00 0.00 0.00 0.01 0.04 0.12 0.28 0.46 0.60 0.66 0.68 0.80 0.86 0.84 0.85 0.81 0.74 0.72 0.79 0.89 0.93 0.80 0.67 0.58 0.52 0.47 0.40 0.32 0.28 0.27 0.28 0.27 0.25 0.26 0.28 0.29 0.30 0.32 0.33 0.33", "r²SCAN, half a hole": "0.00 0.00 0.00 0.00 0.02 0.07 0.16 0.29 0.43 0.52 0.56 0.68 0.83 0.82 0.82 0.91 0.89 0.81 0.79 0.90 1.12 1.19 1.10 0.98 0.85 0.75 0.66 0.52 0.41 0.36 0.36 0.35 0.32 0.31 0.32 0.33 0.33 0.34 0.34 0.35 0.37", "LAK, whole hole": "0.00 0.00 0.00 0.00 0.01 0.05 0.14 0.28 0.43 0.55 0.61 0.70 0.86 0.89 0.86 0.85 0.76 0.69 0.68 0.76 0.87 0.88 0.73 0.63 0.58 0.52 0.47 0.39 0.32 0.27 0.26 0.28 0.26 0.25 0.26 0.28 0.29 0.30 0.31 0.32 0.32"}, "peaks_in_eV_(and_Mb)": {"r²SCAN, whole hole": "534.4 (0.86), 538.4 (0.93)", "r²SCAN, half a hole": "534.2 (0.85), 535.7 (0.92), 538.4 (1.20)", "LAK, whole hole": "534.3 (0.90), 538.3 (0.90)"}, "edge_eV": {"r²SCAN, whole hole": 531.42, "r²SCAN, half a hole": 531.34, "LAK, whole hole": 531.4}, "mean_energy_eV": {"r²SCAN, whole hole": 538.14, "r²SCAN, half a hole": 538.47, "LAK, whole hole": 538.13}}, "absorption_with_the_defect": {"cross-section_in_Mb_at_every_0.5_eV_from_528_eV": {"r²SCAN, whole hole": "0.00 0.00 0.00 0.00 0.00 0.00 0.00 0.00 0.01 0.03 0.11 0.28 0.47 0.57 0.59 0.58 0.66 0.82 1.02 1.40 1.66 1.39 1.14 1.03 0.92 0.81 0.70 0.63 0.56 0.48 0.42 0.41 0.36 0.30 0.29 0.30 0.30 0.31 0.32 0.31 0.30", "r²SCAN, half a hole": "0.00 0.00 0.00 0.00 0.00 0.00 0.00 0.00 0.02 0.06 0.16 0.29 0.40 0.47 0.46 0.47 0.54 0.61 0.71 0.83 0.99 1.18 1.34 1.39 1.35 1.26 1.20 1.12 0.95 0.80 0.70 0.57 0.46 0.40 0.39 0.38 0.38 0.39 0.37 0.36 0.36", "LAK, whole hole": "0.00 0.00 0.00 0.00 0.00 0.00 0.00 0.00 0.01 0.03 0.10 0.25 0.41 0.51 0.57 0.60 0.72 0.88 1.04 1.37 1.56 1.31 1.08 1.02 0.91 0.80 0.69 0.64 0.58 0.48 0.43 0.41 0.37 0.31 0.29 0.30 0.31 0.31 0.31 0.30 0.29"}, "peaks_in_eV_(and_Mb)": {"r²SCAN, whole hole": "538.0 (1.66)", "r²SCAN, half a hole": "539.4 (1.39)", "LAK, whole hole": "537.9 (1.56)"}, "edge_eV": {"r²SCAN, whole hole": 533.43, "r²SCAN, half a hole": 533.36, "LAK, whole hole": 533.5}, "mean_energy_eV": {"r²SCAN, whole hole": 539.44, "r²SCAN, half a hole": 540.16, "LAK, whole hole": 539.48}}, "change_from_the_perfect_film_eV": {"edge": {"r²SCAN, whole hole": 2.01, "r²SCAN, half a hole": 2.01, "LAK, whole hole": 2.1}, "mean energy": {"r²SCAN, whole hole": 1.29, "r²SCAN, half a hole": 1.69, "LAK, whole hole": 1.35}}, "run_times": ["r²SCAN ground state, with core levels and field gradients, in VASP, 2 runs (168 to 169 atoms): 868 to 987 s each on 16 vCPUs (AMD EPYC).", "r²SCAN single point with a core hole, and its absorption at that density, in VASP, 2 runs (168 to 169 atoms): 3,645 to 4,095 s each on 16 vCPUs (AMD EPYC, Intel Xeon).", "r²SCAN single point with half a core hole, and its absorption at that density, in VASP, 2 runs (168 to 169 atoms): 4,251 to 4,616 s each on 16 vCPUs (AMD EPYC, Intel Xeon).", "LAK single point with a core hole, and its absorption at that density, in VASP, 2 runs (168 to 169 atoms): 2,770 to 3,075 s each on 16 vCPUs (AMD EPYC, Intel Xeon).", "LAK ground state, with core levels and field gradients, in VASP, 2 runs (168 to 169 atoms): 1,263 to 1,357 s each on 16 vCPUs (AMD EPYC)."]}